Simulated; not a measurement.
{"formula": "Fe13Pt3", "space_group": "Amm2", "property": "magnetic ground state among collinear orders", "method": {"name": "r²SCAN", "program": "dft", "known_error": "On metals of V to Ni other than oxides and halides in our tests, it told rightly whether a magnet has a net moment or is an antiferromagnet in 82 of 96, made strong magnets' net moments 14% too large on average, and gave moments to 13 of 22 that have no magnetic order. Its competing phases and elements may have used one too. Put on one zero, their energies agreed within 0.13 meV per atom in nine of ten, but about one magnetic run in fifty ended in another state."}, "notes": ["The moments are spins alone, and a site's is that within a sphere whose radius is about 0.4 of its atom's shortest bond.", "A label such as Fe1 counts that element's sites, in the structure's order.", "The values with spin–orbit coupling rest on a further run, with no atom moved and the spins started along c. All the others leave it out.", "Moments that are too large can reverse the polarisation's sign, as they do in iron.", "r²SCAN puts the magnetic metals Cr, Fe and Co too low in energy beside many of their compounds, so one that has been made can seem unstable, most of all where that element is among its competing phases.", "In our tests r²SCAN made most magnetic metals' net moments too large, a few by over half. A weak moment can be several times too large, and even a large one may not be real."], "caution": "Some of these results are doubtful; see the notes after them.", "values": {"magnetic_order": "ferromagnetic", "kind_of_order_is_decided_in_this_method": true, "net_moment_μB_per_formula_unit": 38.38, "magnetisation_T": 2.21, "site_moments_μB": {"Fe1": 2.93, "Fe2": 3.02, "Fe3": 3.0, "Fe4": 2.84, "Fe5": 2.99, "Fe6": 3.03, "Fe7": 2.94, "Pt1": 0.5, "Pt2": 0.54}, "spin_polarisation_at_fermi_level_percent": -50, "with_spin_orbit": {"sizes_of_spin_moments_μB": {"Fe": {"from": 2.86, "to": 3.05}, "Pt": 0.54}, "net_spin_moment_μB_per_formula_unit": 38.65}, "without_it_on_the_same_k_points": {"sizes_of_spin_moments_μB": {"Fe": {"from": 2.87, "to": 3.06}, "Pt": 0.55}, "net_spin_moment_μB_per_formula_unit": 38.79}, "list_of_orders": [{"order": "parallel spins", "energy_meV_per_magnetic_atom": 0}, {"order": "spins opposed in none of the Fe1–Fe4 pairs at 2.43 Å, none of the Fe3–Fe4 pairs at 2.46 Å, none of the Fe4–Fe6 pairs at 2.52 Å and all of the Fe2–Fe4 pairs at 2.52 Å", "energy_meV_per_magnetic_atom": 89}, {"order": "spins opposed in all of the Fe1–Fe4 pairs at 2.43 Å, none of the Fe3–Fe4 pairs at 2.46 Å, none of the Fe4–Fe6 pairs at 2.52 Å and none of the Fe2–Fe4 pairs at 2.52 Å", "energy_meV_per_magnetic_atom": 110}]}, "structure": {"cell": {"a": 5.805, "b": 8.323, "c": 8.376}, "sites": [["Fe", "2a", 0, 0, -0.0015], ["Fe", "2a", 0, 0, 0.4836], ["Fe", "2b", 0.5, 0, 0], ["Fe", "4c", 0.2446, 0, 0.2344], ["Fe", "4d", 0, 0.2391, 0.2406], ["Fe", "4e", 0.5, 0.2449, 0.2391], ["Fe", "8f", 0.2458, 0.2471, 0.9918], ["Pt", "2b", 0.5, 0, 0.4745], ["Pt", "4c", 0.2446, 0, 0.7477]], "relaxed_in": "r²SCAN", "starting_structure": "a calculated one from the Alexandria database"}, "ground_state": {"method": "r²SCAN", "program": "dft", "energy_above_hull_meV_per_atom": 33}, "notes_on_the_results": {"notes": ["By their coarse meshes of k-points, the list's energies can be several meV off.", "The polarisation is averaged over about 0.1 eV, and is negative since it favours the minority spin.", "This is the lowest state found from 49 collinear starts. The list's distances and energies, per Fe, are from rougher runs with fewer k-points, on the structure relaxed from parallel spins. With the two compared states relaxed and with the full k-points, the best other state lies 87 meV per Fe higher. The list leaves out further states, from +110 up."]}}